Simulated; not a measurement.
{"formula": "La2CrPdAs2O2", "space_group": "P-4m2", "property": "magnetic moments under pressure", "method": {"name": "r²SCAN, from cells of slightly less and more volume with the shape and atoms relaxed, at 0 K", "program": "dft", "known_error": "In our tests of r²SCAN on three strongly magnetic metals, the net moment's fall with pressure was within 12% of the measured one in two of them, but three times too small in YFe₂, and in 29 crystals whose d ln m/d ln V was 1 or more, another meta-GGA found no magnetic order in half, and typically differed by a factor of two in the rest."}, "notes": ["The remaining notes are on the crystal's structure and ground state.", "r²SCAN can give a metal moments that are too large, or that the real one lacks, and can choose the wrong order."], "structure": {"cell": {"a": 4.11, "c": 8.869}, "sites": [["La", "2g", 0, 0.5, 0.364], ["Cr", "1a", 0, 0, 0], ["Pd", "1b", 0.5, 0.5, 0], ["As", "2g", 0, 0.5, 0.8384], ["O", "1c", 0.5, 0.5, 0.5], ["O", "1d", 0, 0, 0.5]], "relaxed_in": "r²SCAN", "starting_structure": "a calculated one from the Open Quantum Materials Database"}, "values": {"log_moment_slope_with_log_volume": 0.78, "hydrostatic_bulk_modulus_GPa": 83.3}, "ground_state": {"method": "r²SCAN", "program": "dft", "energy_above_hull_meV_per_atom": 0, "magnetic_order": "antiferromagnetic"}, "notes_on_the_results": {"notes": ["With 2% less and more volume (steps of 0.02 in ln V), and the shape and atoms relaxed, in the same magnetic order, the pressure changes by +1.75 and −1.59 GPa, which is a bulk modulus of 83.3 GPa. Each 1% of volume changes a by 0.24% and c by 0.52%.", "The integral of the spin density's size, which is 0.54 μB per atom, changes by −1.55% when squeezed and by +1.56% when stretched, so d ln m/d ln V is 0.78."]}, "run_times": {"this_property": ["r²SCAN relaxation in a fixed cell, 7 runs (16 atoms, 288 k-points, spin-polarised): from 33 s (1 step) to 53 s (3 steps) on 16 vCPUs (AMD EPYC), summing to 4.6 min."]}}